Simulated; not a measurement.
{"film": "amorphous In–Ga–Zn oxide (In:Ga:Zn = 2:1:2)", "defect": "one added H", "method": "Plane-wave PAW DFT in VASP 6.6.1, with the potentials In_d, Ga_d_GW, Zn, O and H, at 450 eV, in a periodic amorphous cell of about 72 metal atoms, made self-consistent at the one k-point (¼, ¼, ¼). Each run begins with a rough one in PBEsol, which in a charged cell gives a BRMIX warning, as it starts from neutral atoms. Every run is a single point at a structure that r²SCAN relaxed in our DFT code, in a cell that a learned potential had quenched. A defect's structure is a minimum from a search about one site. It needn't be the lowest there, nor its charge the stable one. The cell has one defect for about 100 O, and a uniform background cancels any charge. Its O are matched to the perfect film's by the least movement, which also names any vacant site, and a distance from the defect is from the nearest of that site and its H. r²SCAN and LAK are meta-GGAs, and HSE06 is a screened hybrid. A quadrupole coupling, as NMR sees it, is C_Q = eQV_zz/h, where V_zz is the largest principal value in size of the electric field gradient at the nucleus, with the atoms at rest and no spin. η is that tensor's asymmetry, from 0 to 1, and near 1 the sign of C_Q means little. Q is 2.85783 for ²H, −25.58 for ¹⁷O, 772 for ¹¹⁵In, 107 for ⁷¹Ga and 122 for ⁶⁷Zn, in mb (Pyykkö, Mol. Phys. 116, 1328, 2018), the last good to 8%. The cores are frozen, so their polarisation is left out. The atoms described are any H, any hydroxyl's O, the nearest metal to any H on metal and, where electrons are trapped, the nearby metal or pair of metals whose spheres gain most s electrons in r²SCAN. Beside an H, those must also match the metals that hold the electrons in our DFT code. If that leaves no O or no metal, the most changed one is added, which is that within 4 Å whose 1s level the defect moves most, up or down. In, Ga and Zn count as bonded to O within 2.65, 2.35 and 2.5 Å, and to H within 2.45, 2.2 and 2.25, and H to O within 1.3.", "film's_making": "The film is modelled by 7 cubic, periodic and stoichiometric cells of 161 atoms, with no surface and no hydrogen of their own. A learned potential cooled each from a melt, at 10 K/ps from 1,900 to 700 K, at no pressure. 1 more of this film's cells was dropped for beginning to crystallise. r²SCAN relaxed the cells to zero pressure, though a cube keeps a shear stress of about 1 GPa, and aged them: it put a vacancy (neutral, and +2) or a proton at each O, or a hydride beside each metal atom, relaxed, undid that and relaxed again, and kept any form that was over 0.04 eV lower with no O–O or metal–metal bond. A wider search can still find lower ones. A sputtered or ALD film isn't made so, and its structure may differ.", "known_errors": "Against PySCF's r²SCAN with all electrons in 11 small molecules, the gradients at In, Ga and Zn were on average 10 to 12% too small with the usual potentials, and 2 to 4% with semicore ones, which free the next s and p shells. With either they were about 4% too small at O, and 3% too large at H. In four cells of amorphous InGaZnO₄, semicore potentials raised In's by 10%, Ga's by 9% and Zn's by 4%. No value here is corrected for that. In five defects' cells with the usual potentials, a cutoff of 600 eV or four k-points moved an element's in r²SCAN by under 1% on average. No larger cell was tried, and no second code has repeated a film.", "lab_check": "Against seven measured couplings of Zn, Ga and O in crystalline oxides and hydroxides, r²SCAN's median miss was 20%, which misses our bar of 15%, LAK's 20% and HSE06's 18%. r²SCAN's were 20 to 26% too small at three Ga, 43% at the one Zn, and up to 17% too large at three O. With semicore potentials, which we tried afterwards, its median miss was 18%. We found none at In or H, or in a film.", "series": "Quadrupole couplings: added H atoms in amorphous In–Ga–Zn oxide (In:Ga:Zn = 2:1:2)", "cell": {"name": "cell 7, site 71", "atoms_with_no_defect": "In28 Ga14 Zn28 O91", "side_Å": 12.69, "film's_density_g/cm³": 6.03}, "charge": "+1", "hydrogen_is": "a hydroxyl", "atoms_within_4_Å_of_the_defect_or_described_below,_by_their_numbers_in_this_cell,_xyz_in_Å": "H 161: 0.00 0.00 0.00; O 87: -0.62 0.11 0.78; O 144: 0.94 0.01 -1.38; Zn 50: 0.24 -1.81 -1.69; Ga 37: -0.27 -1.26 2.19; Zn 52: -0.34 1.42 -2.09; O 71: 1.40 -0.33 2.21; O 135: 0.76 -2.57 -0.04; In 26: 0.92 1.64 1.97; In 19: -2.02 1.71 0.65; O 92: -2.19 1.18 -1.46; O 103: -0.01 2.82 -0.82; O 111: -1.54 -2.48 1.53; Zn 64: -2.54 -0.58 -2.04; Ga 38: 2.55 -2.35 0.02; O 110: -0.96 2.43 2.34; O 133: 2.57 2.30 0.82; O 72: -1.39 -1.96 -2.75; Zn 51: 1.89 3.13 -0.85; In 7: 2.05 0.19 -3.15; Zn 49: 3.68 1.05 -0.21; O 81: 3.78 -0.83 0.02; O 88: -1.13 -0.46 3.74; O 122: -0.08 0.82 -3.88", "about_this_form": ["The film doesn't go back once this defect is undone, so its changes include a lasting rearrangement."], "nuclei": [{"nucleus": "²H of atom 161", "is": "a hydroxyl's H", "neighbours_(and_how_many_O_each_metal_has)": "nearest O at 1.000 and 1.67 Å; its O has Ga at 2.00 Å (5 O), In at 2.13 Å (5 O), In at 2.47 Å (5 O)", "C_Q_MHz": {"r²SCAN": 0.194, "LAK": 0.192, "HSE06": 0.194}, "η": {"r²SCAN": 0.05, "LAK": 0.06, "HSE06": 0.05}}, {"nucleus": "¹⁷O of atom 87", "is": "a hydroxyl's O", "neighbours_(and_how_many_O_each_metal_has)": "Ga at 2.00 Å (5 O), In at 2.13 Å (5 O), In at 2.47 Å (5 O); H at 1.000 Å", "from_the_defect_Å": 1.0, "in_the_perfect_film": "Ga at 1.93 Å (5 O), Zn at 2.00 Å (4 O), In at 2.10 Å (5 O)", "moved_from_there_Å": 0.73, "in_the_perfect_film_in_r²SCAN": {"C_Q_MHz": 3.11, "η": 0.29}, "C_Q_MHz": {"r²SCAN": -4.86, "LAK": -5.11, "HSE06": -4.84}, "η": {"r²SCAN": 0.94, "LAK": 0.82, "HSE06": 0.98}}, {"nucleus": "¹¹⁵In of atom 7", "is": "the most changed metal within 4 Å", "neighbours": "O at 2.10, 2.10, 2.15, 2.27, 2.34 and 2.34 Å; nearest metal Zn at 2.89 Å", "from_the_defect_Å": 3.76, "in_the_perfect_film": "O at 2.08, 2.10, 2.10, 2.19, 2.36 and 2.43 Å; nearest metal Zn at 2.89 Å", "moved_from_there_Å": 0.08, "in_the_perfect_film_in_r²SCAN": {"C_Q_MHz": -228, "η": 0.78}, "C_Q_MHz": {"r²SCAN": -275, "LAK": -273, "HSE06": -290}, "η": {"r²SCAN": 0.6, "LAK": 0.6, "HSE06": 0.59}}], "other_atoms_within_4_Å": {"columns": "the atom (and its neighbours), its distance from the defect in Å, C_Q in MHz in the perfect film in r²SCAN, the same here in r²SCAN, LAK and HSE06, and η here in r²SCAN", "rows": ["O 144 (InZn2) 1.67 -2.95 -2.54 -2.38 -2.73 0.75", "Zn 50 (4 O) 2.49 -7.0 23.8 24.2 24.2 0.74", "Ga 37 (5 O) 2.54 16.7 -20.9 -21.0 -21.4 0.56", "Zn 52 (4 O) 2.55 28.0 -23.9 -24.0 -25.2 0.86", "O 71 (In2Ga) 2.63 4.13 3.92 3.60 4.17 0.27", "O 135 (InGaZn) 2.68 4.18 4.22 3.93 4.38 0.77", "In 26 (5 O, was 4 O) 2.72 260 234 230 248 0.80", "In 19 (5 O) 2.73 160 148 147 153 0.58", "O 92 (InZn3) 2.88 -1.72 -2.30 -2.19 -2.39 0.27", "O 103 (InZn2) 2.94 -1.53 -1.63 -1.45 -1.79 0.58", "O 111 (In3Ga) 3.29 1.03 2.02 1.94 2.10 0.57", "Zn 64 (4 O) 3.31 -15.6 22.1 22.5 22.7 0.66", "Ga 38 (4 O) 3.47 33.0 29.4 29.4 30.4 0.28", "O 110 (In2Zn) 3.51 3.44 3.63 3.41 3.82 0.34", "O 133 (InGaZn2) 3.55 2.38 2.35 2.22 2.48 0.36", "O 72 (InZn3) 3.65 -2.56 -2.00 -1.88 -2.12 0.20", "Zn 51 (4 O) 3.76 12.5 12.5 12.8 13.0 0.69", "Zn 49 (4 O) 3.83 -20.5 -20.1 -20.4 -20.9 0.79", "O 81 (InGaZn2) 3.87 2.22 2.52 2.41 2.61 0.63", "O 88 (InGaZn2) 3.93 3.25 3.08 2.91 3.25 0.63", "O 122 (InZn3) 3.97 -2.64 3.21 3.09 3.29 0.24"]}, "run_times": ["r²SCAN ground state, with core levels and field gradients, in VASP, 2 runs (161 to 162 atoms): 661 to 686 s each on 16 vCPUs (AMD EPYC).", "LAK ground state, with core levels and field gradients, in VASP (162 atoms): 944 s on 16 vCPUs (AMD EPYC).", "HSE06 ground state, with core levels and field gradients, in VASP (162 atoms): 3,560 s on 16 vCPUs (AMD EPYC)."]}